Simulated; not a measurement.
{"formula": "Na3Sc(PO4)2", "space_group": "C2/m", "property": "electric field gradients and quadrupole couplings", "method": {"name": "r²SCAN", "program": "dft", "known_error": "In our tests on 74 crystals, 83 quadrupole couplings of various elements lay typically 10% from the measured ones, and within 25% four times in five, though small ones can be far off."}, "notes": ["The gradients are for atoms at rest. Vzz is the tensor's principal value of largest size. A coupling is the size of eQVzz/h, for the isotope's tabulated quadrupole moment Q (Stone, IAEA, INDC(NDS)-0833, 2021). A site's number counts its element's sites in the structure's order.", "The remaining notes are on the crystal's structure and ground state.", "The gap in r²SCAN is typically 20 to 30% too narrow, by our tests."], "values": {"sites": {"Na1": {"Vzz_1e21_V_per_m2": -1.6, "asymmetry": 0.41, "Vzz_axis": "towards a neighbouring O", "isotope": "23Na", "quadrupole_coupling_size_MHz": 4.01, "highest_NQR_line_MHz": 2.06}, "Na2": {"Vzz_1e21_V_per_m2": -1.59, "asymmetry": 0.4, "Vzz_axis": "towards a neighbouring O", "isotope": "23Na", "quadrupole_coupling_size_MHz": 4.0, "highest_NQR_line_MHz": 2.05}, "Sc": {"Vzz_1e21_V_per_m2": -2.32, "asymmetry": 0.41, "isotope": "45Sc", "quadrupole_coupling_size_MHz": 12.3, "highest_NQR_line_MHz": 2.59}, "P": {"Vzz_1e21_V_per_m2": -2.35, "asymmetry": 0.13}, "O1": {"Vzz_1e21_V_per_m2": 8.81, "asymmetry": 0.15, "isotope": "17O", "quadrupole_coupling_size_MHz": 5.46, "highest_NQR_line_MHz": 1.63}, "O2": {"Vzz_1e21_V_per_m2": 7.89, "asymmetry": 0.06, "isotope": "17O", "quadrupole_coupling_size_MHz": 4.88, "highest_NQR_line_MHz": 1.46}, "O3": {"Vzz_1e21_V_per_m2": 8.63, "asymmetry": 0.07, "isotope": "17O", "quadrupole_coupling_size_MHz": 5.34, "highest_NQR_line_MHz": 1.6}}}, "structure": {"cell": {"a": 8.644, "b": 5.449, "c": 6.997, "beta": 90.63}, "sites": [["Na", "2a", 0, 0, 0], ["Na", "4i", 0.311, 0, 0.7729], ["Sc", "2c", 0, 0, 0.5], ["P", "4i", 0.3462, 0, 0.2731], ["O", "4i", 0.2345, 0, 0.4432], ["O", "4i", 0.2565, 0, 0.0872], ["O", "8j", 0.0472, 0.2692, 0.7133]], "relaxed_in": "r²SCAN", "starting_structure": "a calculated one, made by putting other elements into a structure from the Materials Project or the Crystallography Open Database and relaxing it with the learned potential PET-OMat"}, "ground_state": {"method": "r²SCAN", "program": "dft", "energy_above_hull_meV_per_atom": 0, "magnetic_order": "none"}, "run_times": {"this_property": ["r²SCAN single point with electric field gradients (14 atoms, 240 k-points): 30 s on 4 vCPUs (Intel Xeon)."]}}